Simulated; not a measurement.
{"formula": "Mn5O8", "space_group": "C2/m", "property": "phonon spectrum", "method": {"name": "harmonic phonons by finite displacements in r²SCAN+U", "program": "The DFT code for the forces and phonopy 4.13 for the interpolation, with our own scripts for the force constants and sums", "known_error": "In our tests of r²SCAN on magnetic insulators, mostly with a U, the highest optical frequency at Γ, without any longitudinal shift, was typically 1% from the measured one and at worst 35% (17 crystals), and the entropy, which lacks the spins' part, up to 22% too low (4)."}, "notes": ["The force constants are from frozen waves at 9 distinct wavevectors, on a superlattice that is at least 11 Å across.", "The LO–TO splitting is from Born charges and ε∞ found by perturbation theory with PBEsol+U, on the crystal as relaxed in PBEsol+U, with a U of 3.9 eV on Mn, so the longitudinal modes and the highest frequency are less sure than the rest.", "The optical frequencies at Γ are without the shift of the longitudinal modes.", "The sums over the modes are given whether or not the crystal survives to each temperature, and leave out anharmonicity, thermal expansion and the spins' part.", "An instability between the calculated wavevectors could be missed, as could a weak one to a uniform strain.", "The Debye temperature is that of a Debye spectrum with the same mean frequency, and can lie far from the usual one, which rests on the sound waves.", "The dispersion's lines are in the reciprocal axes of the conventional cell, and run from Γ up to the wave that doubles the primitive cell. A point with * is interpolated, which is least sure for the lowest branches, and can make a real mode imaginary. At ζ = 0 the longitudinal modes have their shift for that direction.", "Wavevectors q are in the reciprocal axes of the conventional cell.", "The remaining notes are on the crystal's structure and ground state.", "In our tests on oxides, the gap in r²SCAN with a U missed measured ones by 0.5 eV on average, and was about as often too wide as too narrow.", "r²SCAN+U can choose the wrong magnetic order, or give one to a crystal that really has none."], "structure": {"cell": {"a": 10.358, "b": 5.731, "c": 4.876, "beta": 109.28}, "sites": [["Mn", "2a", 0, 0, 0], ["Mn", "4h", 0, 0.2595, 0.5], ["Mn", "4i", 0.2809, 0, 0.8439], ["O", "4i", 0.1026, 0, 0.4073], ["O", "4i", 0.3944, 0, 0.5643], ["O", "8j", 0.1097, 0.2252, 0.8942]], "relaxed_in": "r²SCAN+U (U = 1.7 eV on Mn)", "starting_structure": "a measured one from the Crystallography Open Database"}, "values": {"has_imaginary_modes": false, "highest_frequency_cm-1": 718, "optical_frequencies_at_gamma_cm-1": [175, 177, 182, 197, 197, 224, 234, 243, 277, 297, 302, 316, 335, 347, 387, 421, 434, 437, 441, 444, 469, 492, 499, 503, 515, 517, 533, 562, 569, 595, 600, 613, 620, 643, 653, 694], "highest_longitudinal_frequency_at_gamma_cm-1": 714, "frequencies_at_zone_boundary_cm-1": {"q = (1, 0, 0)": [61, 63, 145, 160, 170, 186, 192, 204, 206, 234, 247, 283, 294, 303, 309, 333, 369, 400, 415, 432, 432, 440, 442, 468, 495, 498, 500, 501, 515, 530, 552, 555, 606, 607, 625, 639, 653, 709, 713], "q = (1/2, 1/2, 0)": [109, 122, 130, 144, 163, 181, 189, 197, 218, 245, 262, 268, 271, 278, 320, 375, 378, 382, 399, 399, 431, 440, 468, 485, 497, 500, 502, 521, 523, 572, 576, 584, 595, 616, 616, 651, 651, 688, 692], "q = (1, 0, 1/2)": [117, 126, 150, 163, 164, 179, 181, 199, 216, 222, 249, 268, 273, 302, 315, 334, 351, 378, 401, 405, 426, 438, 455, 466, 484, 498, 520, 529, 534, 544, 561, 566, 604, 629, 630, 635, 659, 691, 712], "q = (1/2, 1/2, 1/2)": [118, 142, 149, 156, 172, 175, 192, 194, 219, 235, 250, 251, 285, 325, 334, 348, 351, 351, 398, 415, 420, 454, 457, 475, 476, 511, 519, 524, 525, 548, 557, 593, 601, 624, 624, 639, 662, 681, 685], "q = (0, 0, 1/2)": [130, 131, 133, 154, 167, 170, 194, 199, 210, 213, 241, 265, 295, 305, 319, 332, 352, 362, 396, 410, 445, 447, 454, 476, 483, 492, 524, 525, 535, 564, 571, 581, 595, 599, 633, 642, 649, 670, 692]}, "dispersion_cm-1": {"(ζ, 0, 0)": {"ζ = 0": [0, 0, 0, 175, 177, 182, 197, 199, 234, 234, 277, 289, 297, 302, 316, 340, 347, 389, 421, 434, 437, 441, 444, 470, 492, 499, 503, 515, 517, 533, 562, 575, 595, 600, 616, 620, 643, 694, 708], "ζ = 1/2*": [41, 42, 118, 163, 169, 181, 188, 196, 222, 238, 267, 289, 295, 301, 313, 336, 360, 393, 418, 433, 434, 441, 444, 470, 494, 498, 499, 512, 515, 531, 556, 564, 600, 604, 624, 629, 647, 700, 713], "ζ = 1": [61, 63, 145, 160, 170, 186, 192, 204, 206, 234, 247, 283, 294, 303, 309, 333, 369, 400, 415, 432, 432, 440, 442, 468, 495, 498, 500, 501, 515, 530, 552, 555, 606, 607, 625, 639, 653, 709, 713]}, "(0, ζ, 0)": {"ζ = 0": [0, 0, 0, 175, 177, 186, 197, 197, 224, 234, 243, 277, 302, 302, 316, 335, 347, 387, 421, 434, 441, 444, 469, 469, 492, 503, 515, 517, 533, 555, 569, 595, 600, 606, 613, 643, 653, 686, 694], "ζ = 1/2*": [94, 113, 143, 152, 154, 176, 190, 200, 234, 235, 260, 268, 270, 279, 321, 372, 380, 383, 390, 406, 428, 441, 468, 484, 493, 498, 506, 520, 523, 574, 575, 578, 596, 615, 628, 643, 658, 674, 702], "ζ = 1": [61, 63, 145, 160, 170, 186, 192, 204, 206, 234, 247, 283, 294, 303, 309, 333, 369, 400, 415, 432, 432, 440, 442, 468, 495, 498, 500, 501, 515, 530, 552, 555, 606, 607, 625, 639, 653, 709, 713]}, "(0, 0, ζ)": {"ζ = 0": [0, 0, 0, 175, 177, 182, 197, 203, 224, 234, 247, 277, 297, 302, 316, 336, 347, 397, 421, 434, 437, 444, 448, 491, 492, 499, 503, 515, 533, 550, 562, 595, 600, 604, 620, 643, 653, 658, 694], "ζ = 1/4*": [61, 77, 125, 169, 171, 184, 190, 194, 221, 233, 237, 248, 299, 303, 326, 332, 355, 389, 401, 416, 437, 453, 455, 479, 488, 499, 516, 520, 537, 550, 571, 583, 596, 609, 630, 646, 648, 664, 694], "ζ = 1/2": [130, 131, 133, 154, 167, 170, 194, 199, 210, 213, 241, 265, 295, 305, 319, 332, 352, 362, 396, 410, 445, 447, 454, 476, 483, 492, 524, 525, 535, 564, 571, 581, 595, 599, 633, 642, 649, 670, 692]}}, "density_of_states": {"bin_width_cm-1": 40, "percent_of_modes": [0, 1, 3, 6, 9, 7, 6, 4, 5, 6, 6, 8, 8, 8, 6, 7, 5, 4]}, "mean_frequency_cm-1": 400, "mean_frequency_by_element_cm-1": {"Mn": 285, "O": 471}, "debye_temperature_of_the_mean_frequency_K": 767, "widest_gap_cm-1": 0, "zero_point_energy_meV_per_atom": 74.3, "vibrational_free_energy_meV_per_atom": {"50 K": 74, "100 K": 73, "200 K": 67, "298 K": 54, "600 K": -19, "1000 K": -172}, "vibrational_entropy_J_per_K_mol_atoms": {"50 K": 0.6, "100 K": 2.9, "200 K": 9.3, "298 K": 15.7, "600 K": 30.3, "1000 K": 42.3}, "isochoric_heat_capacity_J_per_K_mol_atoms": {"50 K": 1.5, "100 K": 5.7, "200 K": 13.5, "298 K": 18.1, "600 K": 22.8, "1000 K": 24.1}, "isochoric_specific_heat_at_298_K_J_per_g_K": 0.585, "mean_on_site_force_constant_N_per_m": {"Mn": 339, "O": 231}, "rms_displacement_along_one_axis_at_298_K_Å": {"Mn": 0.065, "O": 0.073}, "rms_displacement_along_one_axis_at_0_K_Å": {"Mn": 0.038, "O": 0.052}, "rms_displacement_by_axis_at_298_K_Å": {"Mn": {"a": 0.066, "b": 0.064, "c": 0.065}, "O": {"a": 0.075, "b": 0.071, "c": 0.072}}}, "ground_state": {"method": "r²SCAN+U", "program": "dft", "energy_above_hull_meV_per_atom": 0, "magnetic_order": "antiferromagnetic", "kind_of_order_is_decided_in_this_method": false}, "notes_on_the_results": {"notes": ["The zone's boundary is listed only where a wave doubles the cell. The softest mode there has 63% of its kinetic energy on Mn and 37% on O, and moves the atoms mostly along c.", "The spectrum has no gap wider than 6 cm⁻¹.", "The forces are those of its calculated antiferromagnetic order at 0 K."]}, "run_times": {"this_property": ["r²SCAN+U single point, 150 runs (spin-polarised): from 26 s (26 atoms, 96 k-points) to 5.2 min (104 atoms, 24 k-points) on 16 vCPUs, summing to 3.5 h.", "PBEsol+U single point (26 atoms, 36 k-points, spin-polarised): 16 s on 4 vCPUs (AMD EPYC).", "PBEsol+U single point (26 atoms, 144 k-points, spin-polarised): 15 s on 16 vCPUs (AMD EPYC).", "PBEsol+U relaxation (26 atoms, 36 k-points, spin-polarised, 6 steps): 13 s on 16 vCPUs (AMD EPYC).", "PBEsol+U single point with band energies, 3 runs (26 atoms, 144 k-points, spin-polarised): from 21 s (bands at 10 k-points) to 27 s (bands at 103 k-points) on 16 vCPUs (AMD EPYC), summing to 73 s.", "PBEsol+U DFPT permittivity and Born charges with their ground state (26 atoms, 96 k-points, 384-point k-mesh for the field's response in a reduced basis, spin-polarised): 7.8 min on 32 vCPUs (AMD EPYC).", "phonopy, phonon spectrum and thermal properties from given force constants (13 atoms): 20 s on 4 vCPUs (Intel Xeon).", "phonopy, phonon density of states from given force constants (13 atoms): 10 s on 4 vCPUs (Intel Xeon).", "phonopy, phonon dispersion from given force constants (13 atoms): 2 s on 4 vCPUs (Intel Xeon).", "Together these used 60 vCPU-hours."]}}